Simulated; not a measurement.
{"material": "Si₀.₃₁₂₅Ge₀.₆₈₇₅/Si₀.₄₃₇₅Ge₀.₅₆₂₅ on Si₀.₄₃₇₅Ge₀.₅₆₂₅(001)", "family": "junctions of silicon, germanium and tin", "design": {"substrate": "Si0.4375Ge0.5625", "face": "001", "first": "Si0.3125Ge0.6875", "second": "Si0.4375Ge0.5625"}, "junction": "Si₀.₃₁₂₅Ge₀.₆₈₇₅/Si₀.₄₃₇₅Ge₀.₅₆₂₅ on Si₀.₄₃₇₅Ge₀.₅₆₂₅(001)", "substrate": "Si0.4375Ge0.5625", "face": "001", "method": "VASP. Each layer is strained to the substrate's lattice and relaxed in r²SCAN+rVV10. Its band edges are HSE06's, plus the shift that spin–orbit coupling gives the valence edge in r²SCAN. A superlattice of the two, relaxed in r²SCAN, lines them up. An alloy's conduction edge is the centre of its lowest unfolded valley. Its valence edge comes from the centre of its cell's three top levels, split again by the standard three-band formula, with its parents' calculated splitting under this strain and the cell's own strength of spin–orbit coupling.", "check_against_measurements": {"summary": "Against 19 measured junctions on (001), the barrier for holes missed by 0.10 eV on average, which passed narrowly. Most were measured by only one laboratory each, 17 have pure silicon as one side, and only three differ in tin, by up to 10%. The four barriers for electrons all join silicon to alloys with at most 35% germanium, so those in germanium-rich or tin alloys are unchecked, as are junctions of germanium with its tin alloys, the (110) face and the gaps.", "properties": {"barrier for holes": {"bar": "met", "least_change_taken_as_resolved": "0.2 eV"}, "barrier for electrons": {"bar": "missed, with only four measured junctions against the six needed, though those were 0.05 eV off on average", "least_change_taken_as_resolved": "0.2 eV"}}}, "limits": "The atoms are at rest and the interfaces abrupt. Each layer is taken as coherent and uniform, whether or not it could be grown so. This method's gaps are mostly too small, by up to about 0.3 eV in cubic III–V compounds, 0.5 in cubic II–VI ones and 0.9 in ZnO, so it can close a narrow gap that is really open. Against the centre of the top levels in cells of 256 atoms, in r²SCAN without spin–orbit coupling, an alloy's valence edge was mostly within 0.04 eV, but up to 0.12 too low in alloys of very unlike anions, whose highest, partly localised level lay up to 0.18 above it. The small cell also mixes the valleys, so the conduction edge can lie 0.3 eV above the cell's lowest level, and is then uncertain by about 0.1.", "definition": "A barrier is the step in energy that a carrier meets in passing from the first layer into the second, as the mean of the superlattice's two interfaces. For electrons it is the second layer's conduction edge less the first's, and for holes the first layer's valence edge less the second's.", "barriers_eV": {"HSE06": {"electrons": -0.095, "holes": 0.121}, "HSE06 with spin–orbit coupling": {"electrons": -0.095, "holes": 0.131}}, "alignment_as_calculated": "of type II, with electrons in the second layer and holes in the first, whose edges lie 0.83 eV apart, though its smaller barrier is near enough to zero for the method's error to change the type", "first_layer": {"material": "Si0.3125Ge0.6875", "cell": "one special quasirandom structure of 32 atoms", "unstrained_a_by_Vegards_law_A": 5.582, "mean_strain_in_plane_percent": -0.48, "strain_along_growth_axis_percent": 0.12, "mean_tensile_stress_in_plane_GPa": -0.6, "mean_bond_lengths_A": {"Ge–Ge": 2.435, "Si–Ge": 2.395, "Si–Si": 2.358}, "band_gap_eV": {"HSE06": 0.995, "HSE06 with spin–orbit coupling": 0.922}, "HSE06_valleys_above_conduction_edge_eV": {"Δ": [0.0, 0.0, 0.03], "X": [0.09, 0.11, 0.11], "L": [0.21, 0.21, 0.22, 0.22], "Γ": [0.95]}, "splitting_of_top_two_valence_bands_from_its_parents_under_this_strain_eV": 0.042, "small_cells_own_highest_level_above_the_valence_edge_eV": -0.001, "structure_before_relaxing": {"cell_A": [[7.856, 0.0, 0.0], [0.0, 7.856, 0.0], [0.0, 0.0, 11.215]], "symbols": ["Si", "Si", "Ge", "Ge", "Si", "Ge", "Si", "Si", "Si", "Ge", "Ge", "Ge", "Ge", "Ge", "Si", "Ge", "Ge", "Ge", "Ge", "Si", "Ge", "Ge", "Ge", "Ge", "Ge", "Ge", "Ge", "Ge", "Ge", "Ge", "Si", "Si"], "positions_A": [[0.0, 0.0, 0.701], [1.964, 0.0, 2.103], [1.964, 1.964, 3.505], [0.0, 1.964, 4.907], [0.0, 0.0, 6.308], [1.964, 0.0, 7.71], [1.964, 1.964, 9.112], [0.0, 1.964, 10.514], [0.0, 3.928, 0.701], [1.964, 3.928, 2.103], [1.964, 5.892, 3.505], [0.0, 5.892, 4.907], [0.0, 3.928, 6.308], [1.964, 3.928, 7.71], [1.964, 5.892, 9.112], [0.0, 5.892, 10.514], [3.928, 0.0, 0.701], [5.892, 0.0, 2.103], [5.892, 1.964, 3.505], [3.928, 1.964, 4.907], [3.928, 0.0, 6.308], [5.892, 0.0, 7.71], [5.892, 1.964, 9.112], [3.928, 1.964, 10.514], [3.928, 3.928, 0.701], [5.892, 3.928, 2.103], [5.892, 5.892, 3.505], [3.928, 5.892, 4.907], [3.928, 3.928, 6.308], [5.892, 3.928, 7.71], [5.892, 5.892, 9.112], [3.928, 5.892, 10.514]]}, "structure_after_relaxing": {"cell_A": [[7.856, 0.0, 0.0], [0.0, 7.856, 0.0], [0.0, 0.0, 11.177]], "symbols": ["Si", "Si", "Ge", "Ge", "Si", "Ge", "Si", "Si", "Si", "Ge", "Ge", "Ge", "Ge", "Ge", "Si", "Ge", "Ge", "Ge", "Ge", "Si", "Ge", "Ge", "Ge", "Ge", "Ge", "Ge", "Ge", "Ge", "Ge", "Ge", "Si", "Si"], "positions_A": [[0.03, 0.025, 0.687], [1.942, 0.002, 2.062], [1.982, 1.933, 3.481], [0.003, 1.935, 4.919], [0.004, -0.006, 6.313], [1.937, 0.003, 7.719], [1.928, 1.959, 9.109], [0.031, 1.96, 10.506], [0.006, 3.903, 0.665], [1.937, 3.926, 2.067], [1.948, 5.922, 3.456], [0.009, 5.924, 4.913], [0.008, 3.936, 6.308], [1.964, 3.924, 7.743], [1.981, 5.896, 9.103], [0.005, 5.895, 10.485], [3.898, -0.03, 0.681], [5.916, 0.005, 2.056], [5.872, 1.96, 3.504], [3.922, 1.959, 4.884], [3.923, 0.027, 6.289], [5.917, -0.024, 7.696], [5.93, 1.955, 9.115], [3.899, 1.955, 10.456], [3.925, 3.958, 0.658], [5.92, 3.922, 2.061], [5.909, 5.896, 3.48], [3.919, 5.896, 4.877], [3.918, 3.901, 6.283], [5.89, 3.952, 7.719], [5.875, 5.901, 9.108], [3.924, 5.901, 10.435]]}}, "second_layer": {"material": "Si0.4375Ge0.5625", "cell": "one special quasirandom structure of 32 atoms", "unstrained_a_by_Vegards_law_A": 5.555, "mean_strain_in_plane_percent": 0.0, "strain_along_growth_axis_percent": -0.26, "mean_tensile_stress_in_plane_GPa": 0.3, "mean_bond_lengths_A": {"Ge–Ge": 2.439, "Si–Ge": 2.398, "Si–Si": 2.36}, "band_gap_eV": {"HSE06": 1.022, "HSE06 with spin–orbit coupling": 0.958}, "HSE06_valleys_above_conduction_edge_eV": {"Δ": [0.05, 0.05, 0.0], "X": [0.17, 0.18, 0.12], "L": [0.37, 0.38, 0.38, 0.36], "Γ": [1.29]}, "splitting_of_top_two_valence_bands_from_its_parents_under_this_strain_eV": 0.0, "small_cells_own_highest_level_above_the_valence_edge_eV": 0.004, "structure_before_relaxing": {"cell_A": [[7.856, 0.0, 0.0], [0.0, 7.856, 0.0], [0.0, 0.0, 11.11]], "symbols": ["Si", "Ge", "Ge", "Si", "Si", "Si", "Ge", "Si", "Ge", "Ge", "Si", "Si", "Ge", "Ge", "Si", "Ge", "Ge", "Si", "Ge", "Si", "Ge", "Si", "Ge", "Ge", "Ge", "Ge", "Si", "Ge", "Ge", "Si", "Si", "Ge"], "positions_A": [[0.0, 0.0, 0.694], [1.964, 0.0, 2.083], [1.964, 1.964, 3.472], [0.0, 1.964, 4.861], [0.0, 0.0, 6.249], [1.964, 0.0, 7.638], [1.964, 1.964, 9.027], [0.0, 1.964, 10.416], [0.0, 3.928, 0.694], [1.964, 3.928, 2.083], [1.964, 5.892, 3.472], [0.0, 5.892, 4.861], [0.0, 3.928, 6.249], [1.964, 3.928, 7.638], [1.964, 5.892, 9.027], [0.0, 5.892, 10.416], [3.928, 0.0, 0.694], [5.892, 0.0, 2.083], [5.892, 1.964, 3.472], [3.928, 1.964, 4.861], [3.928, 0.0, 6.249], [5.892, 0.0, 7.638], [5.892, 1.964, 9.027], [3.928, 1.964, 10.416], [3.928, 3.928, 0.694], [5.892, 3.928, 2.083], [5.892, 5.892, 3.472], [3.928, 5.892, 4.861], [3.928, 3.928, 6.249], [5.892, 3.928, 7.638], [5.892, 5.892, 9.027], [3.928, 5.892, 10.416]]}, "structure_after_relaxing": {"cell_A": [[7.856, 0.0, 0.0], [0.0, 7.856, 0.0], [0.0, 0.0, 11.081]], "symbols": ["Si", "Ge", "Ge", "Si", "Si", "Si", "Ge", "Si", "Ge", "Ge", "Si", "Si", "Ge", "Ge", "Si", "Ge", "Ge", "Si", "Ge", "Si", "Ge", "Si", "Ge", "Ge", "Ge", "Ge", "Si", "Ge", "Ge", "Si", "Si", "Ge"], "positions_A": [[-0.029, 0.013, 0.692], [1.93, -0.022, 2.083], [1.957, 1.955, 3.52], [-0.008, 1.933, 4.892], [-0.001, -0.014, 6.233], [1.931, -0.022, 7.601], [1.926, 1.925, 9.006], [-0.009, 1.931, 10.41], [-0.001, 3.912, 0.665], [1.951, 3.951, 2.112], [1.928, 5.902, 3.488], [-0.006, 5.925, 4.838], [-0.031, 3.942, 6.205], [1.951, 3.949, 7.628], [1.954, 5.928, 8.976], [-0.008, 5.926, 10.355], [3.959, -0.016, 0.721], [5.926, -0.022, 2.083], [5.9, 1.925, 3.491], [3.936, 1.951, 4.867], [3.928, 0.014, 6.261], [5.923, -0.022, 7.6], [5.93, 1.956, 8.976], [3.936, 1.952, 10.385], [3.928, 3.946, 0.692], [5.905, 3.951, 2.111], [5.93, 5.929, 3.462], [3.936, 5.905, 4.81], [3.958, 3.913, 6.233], [5.905, 3.949, 7.625], [5.901, 5.899, 8.948], [3.935, 5.907, 10.324]]}}, "superlattice_before_relaxing": {"cell_A": [[7.856, 0.0, 0.0], [0.0, 7.856, 0.0], [0.0, 0.0, 33.387]], "symbols": ["Si", "Si", "Ge", "Ge", "Si", "Ge", "Si", "Si", "Si", "Ge", "Ge", "Ge", "Ge", "Ge", "Si", "Ge", "Ge", "Ge", "Ge", "Si", "Ge", "Ge", "Ge", "Ge", "Ge", "Ge", "Ge", "Ge", "Ge", "Ge", "Si", "Si", "Si", "Si", "Ge", "Ge", "Si", "Ge", "Ge", "Ge", "Ge", "Ge", "Ge", "Si", "Ge", "Ge", "Ge", "Ge", "Si", "Ge", "Ge", "Si", "Si", "Si", "Ge", "Si", "Ge", "Ge", "Si", "Si", "Ge", "Ge", "Si", "Ge", "Ge", "Si", "Ge", "Si", "Ge", "Si", "Ge", "Ge", "Ge", "Ge", "Si", "Ge", "Ge", "Si", "Si", "Ge", "Si", "Ge", "Ge", "Si", "Ge", "Ge", "Si", "Si", "Ge", "Si", "Ge", "Si", "Ge", "Ge", "Si", "Ge"], "positions_A": [[0.03, 0.025, 0.687], [1.942, 0.002, 2.062], [1.982, 1.933, 3.481], [0.003, 1.935, 4.919], [0.004, 7.85, 6.313], [1.937, 0.003, 7.719], [1.928, 1.959, 9.109], [0.031, 1.96, 10.506], [0.006, 3.903, 0.665], [1.937, 3.926, 2.067], [1.948, 5.922, 3.456], [0.009, 5.924, 4.913], [0.008, 3.936, 6.308], [1.964, 3.924, 7.743], [1.981, 5.896, 9.103], [0.005, 5.895, 10.485], [3.898, 7.826, 0.681], [5.916, 0.005, 2.056], [5.872, 1.96, 3.504], [3.922, 1.959, 4.884], [3.923, 0.027, 6.289], [5.917, 7.832, 7.696], [5.93, 1.955, 9.115], [3.899, 1.955, 10.456], [3.925, 3.958, 0.658], [5.92, 3.922, 2.061], [5.909, 5.896, 3.48], [3.919, 5.896, 4.877], [3.918, 3.901, 6.283], [5.89, 3.952, 7.719], [5.875, 5.901, 9.108], [3.924, 5.901, 10.435], [0.03, 0.025, 11.864], [1.942, 0.002, 13.239], [1.982, 1.933, 14.658], [0.003, 1.935, 16.097], [0.006, 3.903, 11.842], [1.937, 3.926, 13.244], [1.948, 5.922, 14.633], [0.009, 5.924, 16.091], [3.898, 7.826, 11.859], [5.916, 0.005, 13.233], [5.872, 1.96, 14.681], [3.922, 1.959, 16.061], [3.925, 3.958, 11.835], [5.92, 3.922, 13.238], [5.909, 5.896, 14.657], [3.919, 5.896, 16.054], [7.827, 0.013, 17.458], [1.93, 7.834, 18.849], [1.957, 1.955, 20.286], [7.848, 1.933, 21.658], [7.855, 7.842, 22.999], [1.931, 7.834, 24.367], [1.926, 1.925, 25.772], [7.847, 1.931, 27.176], [7.855, 3.912, 17.431], [1.951, 3.951, 18.878], [1.928, 5.902, 20.254], [7.85, 5.925, 21.604], [7.825, 3.942, 22.971], [1.951, 3.949, 24.394], [1.954, 5.928, 25.741], [7.848, 5.926, 27.12], [3.959, 7.84, 17.486], [5.926, 7.834, 18.849], [5.9, 1.925, 20.257], [3.936, 1.951, 21.633], [3.928, 0.014, 23.027], [5.923, 7.834, 24.366], [5.93, 1.956, 25.742], [3.936, 1.952, 27.15], [3.928, 3.946, 17.458], [5.905, 3.951, 18.876], [5.93, 5.929, 20.228], [3.936, 5.905, 21.576], [3.958, 3.913, 22.999], [5.905, 3.949, 24.391], [5.901, 5.899, 25.714], [3.935, 5.907, 27.09], [7.827, 0.013, 28.539], [1.93, 7.834, 29.929], [1.957, 1.955, 31.366], [7.848, 1.933, 32.738], [7.855, 3.912, 28.511], [1.951, 3.951, 29.958], [1.928, 5.902, 31.335], [7.85, 5.925, 32.685], [3.959, 7.84, 28.567], [5.926, 7.834, 29.93], [5.9, 1.925, 31.338], [3.936, 1.951, 32.714], [3.928, 3.946, 28.539], [5.905, 3.951, 29.957], [5.93, 5.929, 31.309], [3.936, 5.905, 32.656]]}, "superlattice_after_relaxing": {"cell_A": [[7.856, 0.0, 0.0], [0.0, 7.856, 0.0], [0.0, 0.0, 33.387]], "symbols": ["Si", "Si", "Ge", "Ge", "Si", "Ge", "Si", "Si", "Si", "Ge", "Ge", "Ge", "Ge", "Ge", "Si", "Ge", "Ge", "Ge", "Ge", "Si", "Ge", "Ge", "Ge", "Ge", "Ge", "Ge", "Ge", "Ge", "Ge", "Ge", "Si", "Si", "Si", "Si", "Ge", "Ge", "Si", "Ge", "Ge", "Ge", "Ge", "Ge", "Ge", "Si", "Ge", "Ge", "Ge", "Ge", "Si", "Ge", "Ge", "Si", "Si", "Si", "Ge", "Si", "Ge", "Ge", "Si", "Si", "Ge", "Ge", "Si", "Ge", "Ge", "Si", "Ge", "Si", "Ge", "Si", "Ge", "Ge", "Ge", "Ge", "Si", "Ge", "Ge", "Si", "Si", "Ge", "Si", "Ge", "Ge", "Si", "Ge", "Ge", "Si", "Si", "Ge", "Si", "Ge", "Si", "Ge", "Ge", "Si", "Ge"], "positions_A": [[0.025, 0.003, 0.684], [1.939, 0.009, 2.06], [1.973, 1.936, 3.481], [0.005, 1.935, 4.929], [0.006, 7.846, 6.312], [1.937, 0.002, 7.717], [1.928, 1.959, 9.104], [0.033, 1.96, 10.501], [-0.005, 3.928, 0.653], [1.935, 3.921, 2.053], [1.954, 5.921, 3.443], [0.013, 5.923, 4.905], [0.01, 3.94, 6.307], [1.965, 3.925, 7.741], [1.982, 5.896, 9.1], [0.006, 5.895, 10.481], [3.901, 7.876, 0.691], [5.917, 0.006, 2.064], [5.881, 1.961, 3.509], [3.921, 1.96, 4.877], [3.921, 0.029, 6.285], [5.917, 7.83, 7.692], [5.931, 1.956, 9.111], [3.897, 1.955, 10.452], [3.935, 3.911, 0.657], [5.923, 3.924, 2.068], [5.902, 5.897, 3.484], [3.914, 5.895, 4.878], [3.917, 3.899, 6.28], [5.89, 3.952, 7.715], [5.875, 5.9, 9.106], [3.923, 5.9, 10.431], [0.031, 0.026, 11.858], [1.942, -0.0, 13.234], [1.987, 1.927, 14.656], [0.0, 1.926, 16.079], [0.009, 3.901, 11.839], [1.937, 3.927, 13.249], [1.942, 5.928, 14.638], [-0.001, 5.926, 16.094], [3.897, 7.824, 11.852], [5.916, 0.006, 13.223], [5.867, 1.96, 14.671], [3.926, 1.956, 16.063], [3.921, 3.959, 11.832], [5.921, 3.92, 13.227], [5.913, 5.894, 14.642], [3.928, 5.898, 16.038], [7.832, 0.003, 17.496], [1.942, 7.841, 18.863], [1.959, 1.953, 20.307], [7.847, 1.932, 21.668], [7.854, 7.838, 23.0], [1.929, 7.832, 24.37], [1.925, 1.923, 25.775], [7.844, 1.93, 27.175], [7.862, 3.922, 17.467], [1.962, 3.943, 18.897], [1.94, 5.902, 20.26], [7.848, 5.927, 21.595], [7.824, 3.947, 22.971], [1.95, 3.951, 24.398], [1.954, 5.929, 25.744], [7.846, 5.927, 27.117], [3.954, 7.874, 17.465], [5.913, 7.842, 18.853], [5.898, 1.924, 20.271], [3.938, 1.951, 21.649], [3.928, 0.014, 23.037], [5.925, 7.832, 24.368], [5.931, 1.954, 25.742], [3.938, 1.95, 27.155], [3.921, 3.908, 17.448], [5.894, 3.942, 18.883], [5.917, 5.93, 20.225], [3.937, 5.906, 21.589], [3.959, 3.914, 23.008], [5.906, 3.95, 24.395], [5.901, 5.9, 25.714], [3.937, 5.909, 27.09], [7.824, 0.012, 28.534], [1.921, 7.831, 29.926], [1.952, 1.96, 31.347], [7.856, 1.958, 32.738], [7.852, 3.913, 28.504], [1.948, 3.955, 29.946], [1.917, 5.898, 31.33], [7.858, 5.901, 32.715], [3.962, 7.836, 28.577], [5.935, 7.831, 29.938], [5.906, 1.929, 31.336], [3.93, 1.952, 32.687], [3.931, 3.949, 28.538], [5.908, 3.955, 29.958], [5.941, 5.926, 31.321], [3.928, 5.907, 32.637]]}, "run_times": ["r²SCAN+rVV10 relaxation of a strained layer in VASP, 2 runs (32 atoms): 1,129 to 2,728 s each on 16 vCPUs (AMD EPYC).", "r²SCAN and HSE06 levels of a strained layer in VASP, 2 runs (32 atoms): 2,264 to 2,645 s each on 16 vCPUs (AMD EPYC).", "r²SCAN levels of a strained layer, without and with spin–orbit coupling, in VASP, 2 runs (32 atoms): 463 to 894 s each on 16 vCPUs (AMD EPYC).", "r²SCAN relaxation of the superlattice in VASP (96 atoms): 1,287 s on 60 vCPUs (AMD EPYC)."]}